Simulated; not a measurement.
{"formula": "C22H19NOSe", "space_group": "P1", "property": "relaxed structure and formation energy", "method": {"name": "r²SCAN+rVV10", "program": "dft", "known_error": "On molecular and organic crystals with hydrogen in our tests, none with a Hubbard U, it put 14 formation energies 0.1 eV per atom below their measured enthalpies, and made volumes 5% too small, on average. Its competing phases and elements may have used any of our builds. Put on one zero, their energies agreed within 0.13 meV per atom in nine of ten, but about one magnetic run in fifty ended in another state."}, "notes": ["The hull is built from a list of measured and predicted phases of these elements, in the same method. Most of those were relaxed by a learned potential and then loosely by DFT, which in a few left the potential's cell as it was.", "The formation energy leaves out zero-point energy, which matters with so much hydrogen.", "The cohesive energy is relative to free atoms, and not to free molecules.", "An organic compound can lie far above the hull and still keep, since its bonds change only over high barriers.", "The groups are judged by their atoms' distances, and leave out bonds to metals.", "A label such as C1 counts that element's sites, in the structure's order.", "The formation energy is relative to graphite, H₂ molecules, O₂ molecules, N₂ molecules and trigonal Se.", "Our list of phases has no other structure of this formula, so none was compared.", "In a crystal of molecules, the gap in r²SCAN+rVV10 was typically 35 to 45% narrower than by G₀W₀ in our tests."], "values": {"formation_energy_eV_per_atom": -0.022, "energy_above_hull_meV_per_atom": 190, "cohesive_energy_eV_per_atom": 5.12, "band_gap_eV": 2.28, "gap_is_direct": false, "least_direct_gap_eV": 2.32, "density_g_per_cm3": 1.49, "volume_Å3_per_atom": 9.92, "magnetic_order": "none", "covalent_groups_of_non_metals_per_formula_unit": {"C22H19NOSe": 1}, "dimensions_of_bonding": 0, "is_polar": true, "nearest_neighbours_Å": {"C–H": 1.08, "C–O": 1.23, "C–N": 1.32, "C–C": 1.39, "C–Se": 1.82}, "neighbours": {"C1, C3, C6, C8, C9, C10, C11, C12, C13, C14, C15, C16, C17, C19 and C21": "1 H at 1.08 to 1.09 Å and 2 C at 1.39 to 1.40 Å (C–C–C 120 to 121°)", "C2 and C5": "2 H at 1.09 Å (108° apart), 1 N at 1.47 to 1.48 Å and 1 C at 1.50 to 1.51 Å (N–C–C 110 to 112°)", "C4": "1 N at 1.32 Å, 1 C at 1.50 Å (N–C–C 120°) and 1 Se at 1.82 Å", "C7, C18 and C20": "3 C at 1.39 to 1.51 Å", "C22": "1 O at 1.23 Å and 2 C at 1.47 and 1.50 Å", "H1, H2, H3, H4, H5, H6, H7, H8, H9, H10, H11, H12, H13, H14, H15, H16, H17, H18 and H19": "1 C at 1.08 to 1.09 Å", "O": "1 C at 1.23 Å", "N": "3 C (1 at 1.32, 1 at 1.47 and 1 at 1.48 Å)", "Se": "1 C at 1.82 Å"}, "lowest_mixture_of_other_formulas": [{"formula": "C", "share_of_atoms": 0.423}, {"formula": "CH4", "space_group": "I-43m", "share_of_atoms": 0.386, "formation_energy_eV_per_atom": -0.258, "structure_is_from": "the Materials Project"}, {"formula": "NH3·H2O", "space_group": "Pbca", "share_of_atoms": 0.096, "formation_energy_eV_per_atom": -0.675}, {"formula": "(NH4)2Se5", "space_group": "P2_1/c", "share_of_atoms": 0.068, "formation_energy_eV_per_atom": -0.278, "structure_is_by_analogy": true}, {"formula": "H2O", "space_group": "R-3", "share_of_atoms": 0.027, "formation_energy_eV_per_atom": -1.067, "structure_is_from": "the Materials Project"}], "energy_above_that_mixture_meV_per_atom": 190}, "measured": ["Measured at 100 K: a = 6.916 Å, b = 7.839 Å, c = 9.235 Å, α = 103.15°, β = 106.05° and γ = 99.63° (Murai et al., The Journal of organic chemistry, 2015; COD 4031127). The relaxed volume is 3.9% smaller. In the measured cell, the relaxed fractional coordinates put every atom but H within 0.09 Å of its measured place, and every H within 0.23 Å. A measured place of H is often rough, above all where it was found with X-rays, which hardly see H and put it too near the atom that it is bonded to.", "Measured: volume 10.32 Å³/atom (100 K, diffraction)."], "structure": {"cell": {"a": 6.851, "b": 7.743, "c": 9.128, "alpha": 103.86, "beta": 106.55, "gamma": 99.33}, "sites": [["C", "1a", 0, 0, 0], ["C", "1a", 0.0021, 0.4181, 0.6005], ["C", "1a", 0.0608, 0.1619, 0.967], ["C", "1a", 0.1889, 0.5027, 0.8903], ["C", "1a", 0.3911, 0.5339, 0.7131], ["C", "1a", 0.4117, 0.2079, 0.6098], ["C", "1a", 0.4197, 0.3818, 0.5895], ["C", "1a", 0.4424, 0.0681, 0.498], ["C", "1a", 0.4559, 0.4124, 0.4542], ["C", "1a", 0.4818, 0.1005, 0.3642], ["C", "1a", 0.4878, 0.2726, 0.3424], ["C", "1a", 0.6756, 0.0763, 0.012], ["C", "1a", 0.7377, 0.2403, 0.9826], ["C", "1a", 0.8062, 0.956, 0.0205], ["C", "1a", 0.9002, 0.8706, 0.5487], ["C", "1a", 0.9158, 0.8588, 0.398], ["C", "1a", 0.9283, 0.728, 0.6139], ["C", "1a", 0.9301, 0.2833, 0.9581], ["C", "1a", 0.9602, 0.7043, 0.3131], ["C", "1a", 0.9715, 0.5721, 0.5286], ["C", "1a", 0.9881, 0.5613, 0.3784], ["C", "1a", 0.9828, 0.4534, 0.9165], ["H", "1a", 0.0234, 0.4411, 0.3121], ["H", "1a", 0.0202, 0.3024, 0.5143], ["H", "1a", 0.1014, 0.9062, 0.0086], ["H", "1a", 0.2109, 0.1962, 0.9499], ["H", "1a", 0.3787, 0.1812, 0.7128], ["H", "1a", 0.389, 0.6566, 0.6737], ["H", "1a", 0.4337, 0.933, 0.5139], ["H", "1a", 0.4596, 0.546, 0.4355], ["H", "1a", 0.5045, -0.0095, 0.2767], ["H", "1a", 0.5171, 0.3003, 0.2386], ["H", "1a", 0.5189, 0.5699, 0.8271], ["H", "1a", 0.525, 0.0399, 0.0282], ["H", "1a", 0.6409, 0.3382, 0.9786], ["H", "1a", 0.7555, 0.8272, 0.0419], ["H", "1a", 0.8651, 0.9907, 0.6154], ["H", "1a", 0.8682, 0.3704, 0.6351], ["H", "1a", 0.8953, 0.9703, 0.3471], ["H", "1a", 0.9138, 0.7353, 0.7303], ["H", "1a", 0.9749, 0.695, 0.1966], ["O", "1a", 0.8675, 0.5588, 0.9056], ["N", "1a", 0.1942, 0.4799, 0.7436], ["Se", "1a", 0.404, 0.6048, 0.0805]], "relaxed_in": "r²SCAN+rVV10", "before_relaxation": {"source": "a measured one from the Crystallography Open Database", "space_group": "P1", "cell": {"a": 6.916, "b": 7.839, "c": 9.235, "alpha": 103.15, "beta": 106.05, "gamma": 99.63}, "sites": [["C", "1a", 0, 0, 0], ["C", "1a", 0.0013, 0.4155, 0.6101], ["C", "1a", 0.0593, 0.1617, 0.9664], ["C", "1a", 0.1883, 0.5038, 0.8954], ["C", "1a", 0.3877, 0.5302, 0.7175], ["C", "1a", 0.4077, 0.2068, 0.6209], ["C", "1a", 0.4147, 0.3773, 0.5964], ["C", "1a", 0.4346, 0.0674, 0.5109], ["C", "1a", 0.4472, 0.4048, 0.4601], ["C", "1a", 0.4695, 0.0959, 0.3757], ["C", "1a", 0.476, 0.2653, 0.3508], ["C", "1a", 0.6829, 0.0758, 0.0211], ["C", "1a", 0.743, 0.2406, 0.9915], ["C", "1a", 0.8107, 0.9549, 0.0239], ["C", "1a", 0.894, 0.8608, 0.553], ["C", "1a", 0.9066, 0.8484, 0.4033], ["C", "1a", 0.9228, 0.7201, 0.6186], ["C", "1a", 0.9304, 0.2829, 0.9632], ["C", "1a", 0.9524, 0.696, 0.3204], ["C", "1a", 0.9682, 0.5679, 0.5365], ["C", "1a", 0.9826, 0.5563, 0.3877], ["C", "1a", 0.9838, 0.4532, 0.922], ["H", "1a", 0.0132, 0.4526, 0.3314], ["H", "1a", 0.0139, 0.3119, 0.5319], ["H", "1a", 0.0895, 0.9204, 0.0065], ["H", "1a", 0.1862, 0.1898, 0.9457], ["H", "1a", 0.3846, 0.1865, 0.713], ["H", "1a", 0.3879, 0.6378, 0.6785], ["H", "1a", 0.4292, 0.9519, 0.5279], ["H", "1a", 0.4497, 0.5195, 0.4417], ["H", "1a", 0.4887, 0.0004, 0.3009], ["H", "1a", 0.5001, 0.2856, 0.259], ["H", "1a", 0.5059, 0.5627, 0.8165], ["H", "1a", 0.5546, 0.0458, 0.0394], ["H", "1a", 0.6566, 0.3229, 0.9906], ["H", "1a", 0.7681, 0.8423, 0.0422], ["H", "1a", 0.8657, 0.9652, 0.6103], ["H", "1a", 0.8802, 0.3743, 0.6419], ["H", "1a", 0.8843, 0.9433, 0.3574], ["H", "1a", 0.9114, 0.7278, 0.72], ["H", "1a", 0.9628, 0.6877, 0.2187], ["O", "1a", 0.8701, 0.5573, 0.9152], ["N", "1a", 0.192, 0.4785, 0.7495], ["Se", "1a", 0.4027, 0.6023, 0.0801]]}}, "notes_on_the_results": {"notes": ["DFT reaches this structure both by itself and after a learned potential has taken the relaxation's first steps. No distortion of lower symmetry was looked for, except any that an order of spins or orbitals brings, so the crystal may be unstable against one.", "The strongest bonds, judged by their lengths, form separate C₂₂H₁₉ONSe groups, and the shortest contact between those is H–H at 2.30 Å. Between atoms other than H it is C–O at 3.14 Å.", "No moments survive from a start with parallel spins.", "The band gap is indirect, from the zone-boundary point k = (−0.5, 0.5, 0.5) to the zone-boundary point k = (0.5, 0, 0). The least direct gap lies at a point near k = (0.46, 0.11, −0.34). Here k is in the reciprocal axes of the conventional cell."]}, "run_times": {"relaxation_and_ground_state": ["The learned potential PET-MAD, first guess at the structure, which DFT may not use (44 atoms): 41 s on 4 vCPUs (AMD EPYC).", "r²SCAN+rVV10 single point, 2 runs (44 atoms, 36 k-points, spin-polarised): 24 to 27 s each on 16 vCPUs (AMD EPYC).", "r²SCAN+rVV10 relaxation, 4 runs (44 atoms): from 18 s (18 k-points, 8 steps) to 43 s (36 k-points, 13 steps) on 16 vCPUs (AMD EPYC), summing to 2.0 min.", "r²SCAN+rVV10 single point with band energies, 3 runs (44 atoms, 36 k-points): from 15 s (bands at 15 k-points) to 29 s (bands at 94 k-points) on 16 vCPUs (AMD EPYC), summing to 71 s.", "Together these used 68 vCPU-minutes."]}}